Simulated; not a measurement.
{"formula": "TiAs2O7", "space_group": "C2/c", "property": "point defect", "of": {"defect": "Nb on Ti's site"}, "method": {"name": "HSE06 supercell at one k-point, with the atoms held where r²SCAN left them after a search in PBEsol, and corrected for its size", "program": "VASP 6.6.1, with our DFT code for the band gap and the permittivities, and pydefect 0.10.1 for the correction", "known_error": "Twenty donors' levels were 0.13 eV from measured ones on average, but the eight deeper than 0.1 eV were 0.3 off and the worst 1.2."}, "notes": ["Charges from +1 to −1 were calculated, in a supercell of 80 atoms whose images lie 10.3 Å apart. There, at one mean-value k-point, away from Γ, VASP relaxed nine defect structures with PBEsol, and then, with r²SCAN, the best at each charge that the defect held. A relaxation stops, often at its first step in the second functional, once it is predicted to gain under 4 meV more in the first or 8 meV in the second, and that gain is counted. One that runs out of steps may have up to 50 meV left. The size correction (after Kumagai and Oba) uses a static permittivity of 14 to 21 by axis.", "VASP then ran HSE06 on four of the defect's structures and on the perfect cell, with the atoms held. Those are the states that were stable in r²SCAN or might become so, with any other spin that lay lowest in PBEsol but that neither of the two could hold, and the hybrid hasn't tested any other charge. The valence-band top is the perfect cell's highest level, moved by r²SCAN's step from its k-point to the true top, and the gap of 4.6 eV is HSE06's by our DFT code.", "Where Nb has a partly filled d or f shell, its levels are less sure, since its structures and spins come from semilocal functionals, and a hybrid too can misplace such a shell.", "Only the nearest neighbours are listed, so longer bonds may be left out.", "The remaining notes are on the crystal's structure and ground state.", "In a wide-gap oxide of Ti, V, Nb, Ta, Mo or W, the gap in r²SCAN is typically 0 to 15% below the measured edge of absorption, by our tests."], "caution": "Some of these results are doubtful; see the notes after them.", "values": {"host_band_gap_eV": 4.58, "stable_charges": [1, 0, -1], "transition_levels": [{"charges": "+1/0", "above_valence_band_eV": 3.92, "below_conduction_band_eV": 0.66}, {"charges": "0/-1", "above_valence_band_eV": 4.06, "below_conduction_band_eV": 0.52}]}, "structure": {"cell": {"a": 6.903, "b": 7.973, "c": 9.459, "beta": 103.96}, "sites": [["Ti", "4a", 0, 0, 0], ["As", "8f", 0.1945, 0.3664, 0.1988], ["O", "4e", 0, 0.4716, 0.25], ["O", "8f", 0.1059, 0.1817, 0.13], ["O", "8f", 0.1296, 0.1607, 0.6466], ["O", "8f", 0.2408, 0.0086, 0.9228]], "relaxed_in": "r²SCAN", "starting_structure": "a measured one from the Crystallography Open Database"}, "ground_state": {"method": "r²SCAN", "program": "our DFT code", "energy_above_hull_meV_per_atom": 0, "magnetic_order": "none"}, "notes_on_the_results": {"notes": ["As the Fermi level rises through the gap, the defect's charge goes from +1 to 0, then −1. (+1/0) lies 3.92 eV above the valence-band top and 0.66 eV below the conduction-band bottom. (0/−1) lies 4.06 eV above the valence-band top and 0.52 eV below the conduction-band bottom.", "Counting from the valence-band top, the study from r²SCAN's energies, in the same gap, has (+1/0) at 3.80 eV; (0/−1) at 3.97 eV. That study's energy at a charge of 0 isn't plain r²SCAN's, whose self-interaction tends to spread a carrier. The trapped electron's energy is taken from its orbital, as calculated in the same structure without that carrier.", "At a charge of +1, it has 6 O at 1.96 to 2.01 Å, where Ti had 6 O at 1.93 to 1.97 Å. At a charge of 0, with one unpaired electron and 88% of the atoms' spin on one Nb, it has 6 O at 2.00 to 2.05 Å, where Ti had 6 O at 1.93 to 1.97 Å. At a charge of −1, it has 6 O at 1.76 to 2.10 Å, where Ti had 6 O at 1.93 to 1.97 Å, and one O atom has moved 0.9 Å off its site.", "At a charge of −1, HSE06 leaves a force of 0.8 eV/Å, net of any in the perfect cell, on an atom, so that state might gain up to some tenths of an eV by relaxing. With self-interaction taken out, the study in r²SCAN traps an electron 0.78 eV from the conduction-band bottom, at a charge of 0. Methods can differ by half an eV or more on such a carrier, even on one structure.", "The charge 0 is stable by only 0.07 eV, which is within this method's error, so it may not be stable at all. In such a compound of Ti, HSE06's gap may be too wide as well as too narrow, and the levels' depths err with it.", "Another form of this crystal is 5 meV per atom lower, so this one may be unstable to a distortion that this supercell can't hold."]}, "run_times": {"this_property": ["Our DFT code, r²SCAN single point (20 atoms, 45 k-points): 10 s on 4 vCPUs (AMD EPYC).", "Our DFT code, HSE06 single point with band energies (20 atoms, 30 k-points, bands at 3 k-points): 74 s on 16 vCPUs (AMD EPYC).", "Our DFT code, r²SCAN single point with band energies (20 atoms, 75 k-points, bands at 4 k-points): 29 s on 4 vCPUs (AMD EPYC).", "Our DFT code, r²SCAN DFPT Γ-point phonons, permittivity and Born charges with their ground state (20 atoms, 45 k-points, further k-points of its own for the field's response): 58 s on 16 vCPUs (AMD EPYC).", "pydefect, finite-size charge corrections, 17 runs: 2 to 4 s each on 4 vCPUs (AMD EPYC), summing to 46 s.", "Its runs, timed or not, include those on the perfect crystal, and the semilocal search for the defect's structures."]}}